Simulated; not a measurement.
{"formula": "Mg3ZnSe4", "space_group": "P-43m", "property": "pair of antisites", "of": {"defect": "Mg and Zn on each other's sites", "charge": 0}, "method": {"name": "r²SCAN+rVV10 supercell, relaxed in a fixed cell", "program": "dft", "known_error": "It wasn't checked against measurement; in seven tests a larger cell changed it by up to 0.34 eV, and may change it by more where the two atoms aren't neighbours or leave their sites."}, "notes": ["Two nearby atoms of unlike elements, from among Mg and Zn, were exchanged in a supercell of 64 atoms that repeats every 11.7 Å, and all atoms were relaxed in the fixed cell.", "Only the neutral defect was calculated, though in a crystal with a gap a charged one may cost less.", "The remaining notes are on the crystal's structure and ground state.", "The gap in r²SCAN+rVV10 is typically 20 to 30% too narrow, by our tests."], "values": {"energy_to_exchange_two_nearby_atoms_eV": -0.05}, "structure": {"cell": {"a": 5.857}, "sites": [["Mg", "3c", 0, 0.5, 0.5], ["Zn", "1a", 0, 0, 0], ["Se", "4e", 0.2434, 0.2434, 0.2434]], "relaxed_in": "r²SCAN+rVV10", "starting_structure": "a calculated one from the Alexandria database"}, "ground_state": {"method": "r²SCAN+rVV10", "program": "dft", "energy_above_hull_meV_per_atom": 31, "magnetic_order": "none"}, "notes_on_the_results": {"notes": ["The pair is Mg–Zn (4.14 Å), whose exchange takes −0.05 eV. Since that is below zero, the crystal is lower with some atoms exchanged than in this order.", "The mean distance to the atoms that were nearest to each site goes from 2.56 to 2.47 Å with Zn on Mg's site (4 Se) and from 2.47 to 2.56 Å with Mg on Zn's site (4 Se).", "The crystal's gap in r²SCAN+rVV10 is 2.79 eV, and the swap leaves no level deep in it, and no free electrons or holes.", "A learned potential (PET-OMat) gave DFT its first guess, and found no other low minimum by pushing the atoms around this pair, leaving aside any in which it goes back."]}, "run_times": {"this_property": ["The learned potential PET-OMat, relaxations of a supercell with an antisite pair (64 atoms, 1 defect position): 27 s on 16 vCPUs (AMD EPYC).", "r²SCAN+rVV10 relaxation in a fixed cell, 2 runs (64 atoms, 4 k-points, 3 steps): 26 to 31 s each on 16 vCPUs (AMD EPYC).", "r²SCAN+rVV10 single point, 3 runs (64 atoms): from 38 s (4 k-points, spin-polarised) to 82 s (3×3×3 k-mesh) on 16 vCPUs (AMD EPYC), summing to 2.8 min.", "r²SCAN+rVV10 single point, 2 runs (8 atoms): 8 s (32 k-points) and 12 s (6×6×6 k-mesh) on 4 vCPUs.", "Together these used 68 vCPU-minutes.", "Its runs, timed or not, include those on the perfect crystal."]}}